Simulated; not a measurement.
{"material": "amorphous Si₅₈H₄₂ at 1.797 g/cm³", "family": "covalent amorphous films", "design": {"base": "Si", "second": "H", "second_percent": 42, "third": null, "third_percent": 0, "fourth": null, "fourth_percent": 0, "packing": 86}, "nominal_atomic_percent": {"H": 42.0, "Si": 58.0}, "method": "One cell of this glass, which learned potentials quenched from the melt and DFT then relaxed. One cell's values scatter about the glass's. Springs hindered gas molecules from forming while it was hot, and where there is Si they also hinder any O from bonding to C or H. The density is an input. So fast a quench leaves far more dangling bonds than a real film has, and the composition may really crystallise or unmix. VASP then calculated the cells in r²SCAN+rVV10 at one k-point, without spin. A cell counts as relaxed if no force is over 0.15 eV/Å. A learned potential proposes how the ions follow a strain or a field, and directions in which it slides are pinned. That can leave one cell's modulus a fifth too high. The moduli are Voigt's averages, an upper bound. Neighbours are counted within 0.4 Å of the sum of their covalent radii but not across four-membered rings, and their means are over the atoms other than hydrogen. The mean bond length averages each kind of bond's median, and leaves out bonds to hydrogen. The formation energy is from the elements' crystals and molecules, whose runs had their own cutoff and k-meshes, with no correction. The electrons' responses are plain r²SCAN's. The spectrum is of independent electrons on a finer mesh, with the empty bands raised by HSE06's shift. The index is at 633 nm, from ε∞ in a finite field, with that spectrum's dispersion. A defect's absorption can pull a cell's index below √ε∞.", "check_against_measurements": {"summary": "Against measurements on deposited films, at their measured densities, this method's mean error, and its root-mean-square error in a change, were: Young's modulus 15% high and 31% (9 cases, and 4 with no value); index 31% high and 76% (10 cases, and 7 with no value); dielectric constant κ 4% low and 23% (13 cases, and 1 with no value). Over amorphous materials of all sorts, they were 1% high and 2% for 50 bond lengths, and 1% high and 13% for 53 coordination numbers. The index did no better than predicting no change. No formation energy or thermal conductivity was compared.", "properties": {"Young's modulus": {"bar": "missed, with an error in a change of 31%, against a bar of 22% and 143% for predicting no change", "least_change_taken_as_resolved": "37%"}, "dielectric constant κ": {"bar": "missed, with an error in a change of 23%, against a bar of 15% and 40% for predicting no change", "least_change_taken_as_resolved": "27%"}, "mean bond length": {"bar": "missed, with an error in a change of 2.7% among films, against a bar of 2% and 22% for predicting no change", "least_change_taken_as_resolved": "4%"}, "mean coordination number": {"bar": "missed, with an error in a change of 13% (15% among films), against a bar of 10% and 69% for predicting no change", "least_change_taken_as_resolved": "17%"}}, "failed": {"refractive index": "an error in a change of 76%, against a bar of 3.5% and 18% for predicting no change"}}, "atoms_in_the_cell": {"H": 60, "Si": 83}, "density_g_per_cm3": 1.797, "youngs_modulus_gpa": 44.506, "mean_coordination": 3.988, "mean_bond_length_angstrom": 2.339, "formation_energy_ev_per_atom": 0.176, "pressure_gpa": 1.184, "bulk_modulus_gpa": 30.538, "shear_modulus_gpa": 17.702, "failures": [], "structure_from_the_learned_potential": {"cubic_cell_side_angstrom": 13.025, "positions_angstrom": {"H": [[2.694, 10.758, 9.144], [7.374, 1.136, 6.542], [2.383, 7.468, 5.827], [9.511, 8.575, 4.552], [5.162, 7.417, 12.911], [12.839, 12.151, 6.575], [7.422, 3.475, 5.989], [7.643, 4.609, 2.313], [3.41, 0.263, 1.937], [11.951, 10.705, 1.61], [7.545, 11.431, 9.545], [1.045, 10.021, 1.466], [2.282, 1.229, 10.93], [6.158, 4.149, 4.075], [9.324, 4.469, 4.114], [12.156, 9.558, 3.989], [10.744, 9.286, 2.621], [5.926, 10.349, 9.966], [9.849, 6.112, 8.123], [4.796, 10.302, 2.204], [3.304, 9.043, 7.609], [0.742, 4.763, 3.009], [4.174, 7.064, 6.857], [12.19, 12.506, 4.435], [2.856, 6.85, 3.782], [5.949, 9.646, 0.137], [11.56, 6.086, 6.387], [5.553, 0.256, 2.261], [1.902, 2.911, 2.148], [3.28, 12.138, 5.49], [3.848, 11.646, 0.408], [8.271, 7.274, 6.694], [1.182, 10.531, 10.959], [5.213, 1.579, 3.922], [1.253, 10.51, 7.521], [6.145, 5.721, 6.543], [6.516, 7.81, 2.176], [3.799, 3.116, 1.13], [7.279, 6.999, 0.56], [10.057, 6.402, 5.287], [8.308, 9.701, 3.058], [8.629, 8.053, 12.362], [5.641, 12.767, 9.412], [10.005, 4.347, 6.924], [6.553, 11.271, 2.891], [7.218, 0.372, 11.369], [0.783, 6.58, 4.22], [11.3, 12.417, 7.767], [4.19, 5.276, 5.174], [4.191, 9.855, 4.485], [5.749, 7.18, 4.312], [4.068, 11.201, 11.135], [3.329, 4.215, 3.234], [10.38, 10.791, 4.574], [9.624, 2.137, 6.098], [8.365, 6.619, 3.644], [7.634, 2.516, 3.831], [8.739, 12.84, 5.172], [3.606, 9.238, 12.982], [6.703, 10.935, 5.744]], "Si": [[0.574, 11.881, 11.087], [6.591, 2.402, 6.584], [4.934, 8.807, 12.478], [11.366, 9.212, 7.119], [1.898, 4.393, 11.499], [10.274, 1.715, 12.73], [5.144, 9.104, 10.176], [9.746, 5.015, 0.624], [6.642, 12.661, 12.532], [12.767, 2.131, 10.012], [3.119, 9.344, 9.05], [0.093, 10.7, 6.624], [1.568, 7.859, 10.022], [12.461, 7.122, 6.934], [7.802, 6.104, 10.424], [9.504, 9.194, 12.732], [12.386, 2.95, 5.415], [4.327, 4.478, 8.786], [9.739, 6.854, 9.411], [9.63, 5.915, 3.973], [9.076, 12.821, 3.715], [11.036, 8.477, 1.416], [0.923, 4.054, 9.447], [11.8, 2.392, 3.153], [11.271, 11.908, 10.834], [9.686, 3.03, 10.882], [4.364, 12.228, 12.169], [7.484, 3.761, 10.422], [10.154, 12.479, 12.808], [1.474, 3.948, 5.877], [10.835, 9.675, 10.896], [3.463, 4.068, 4.705], [6.385, 1.098, 1.357], [1.26, 1.686, 5.11], [1.045, 1.894, 2.817], [12.582, 1.829, 12.376], [0.148, 3.965, 12.943], [1.406, 0.535, 9.744], [0.206, 5.384, 1.769], [6.037, 4.262, 12.234], [6.201, 4.619, 2.669], [5.177, 6.225, 7.55], [9.926, 2.887, 1.674], [3.083, 0.523, 5.942], [7.994, 11.077, 2.603], [8.609, 11.293, 8.52], [0.647, 12.931, 0.112], [5.601, 6.865, 2.858], [11.171, 4.649, 11.843], [3.787, 1.389, 11.609], [9.817, 9.723, 5.429], [1.706, 10.777, 2.789], [7.824, 8.355, 7.625], [5.282, 3.142, 1.088], [1.014, 7.584, 5.28], [10.663, 2.021, 9.029], [4.887, 1.026, 9.536], [4.685, 2.095, 5.214], [6.056, 2.885, 8.794], [6.347, 7.425, 9.14], [12.748, 8.458, 11.33], [3.007, 1.038, 8.165], [7.856, 10.396, 6.519], [0.207, 8.725, 0.572], [1.758, 7.005, 0.937], [7.681, 5.851, 12.752], [10.366, 12.761, 8.867], [9.811, 9.21, 8.852], [8.317, 11.169, 0.283], [4.117, 5.025, 11.101], [11.345, 0.105, 3.381], [10.562, 2.973, 6.892], [11.838, 12.154, 1.321], [2.547, 6.635, 11.747], [11.013, 6.262, 2.11], [0.252, 6.243, 8.936], [2.462, 3.332, 7.921], [3.395, 7.491, 2.562], [8.197, 1.71, 2.718], [11.663, 6.499, 10.605], [3.734, 9.748, 3.068], [1.958, 12.965, 1.991], [0.497, 9.762, 4.531]]}}, "structure_relaxed_by_dft": {"cubic_cell_side_angstrom": 13.025, "positions_angstrom": {"H": [[2.734, 10.801, 9.143], [7.333, 1.123, 6.478], [2.407, 7.431, 5.765], [9.458, 8.586, 4.547], [5.212, 7.387, 12.893], [12.805, 12.124, 6.674], [7.421, 3.486, 5.941], [7.592, 4.601, 2.263], [3.454, 0.48, 1.906], [12.103, 10.756, 1.885], [7.588, 11.311, 9.641], [1.345, 10.218, 1.746], [2.305, 1.308, 10.955], [6.091, 4.163, 4.048], [9.369, 4.452, 4.102], [12.286, 9.694, 3.952], [10.689, 9.373, 2.495], [5.93, 10.291, 9.942], [9.695, 6.112, 7.929], [4.921, 10.267, 2.174], [3.326, 9.087, 7.578], [0.669, 4.851, 2.983], [4.148, 7.028, 6.889], [12.182, 12.56, 4.492], [2.801, 6.923, 3.696], [6.031, 9.633, 0.089], [11.603, 6.025, 6.231], [5.59, 0.225, 2.289], [1.874, 3.062, 2.269], [3.311, 12.155, 5.435], [3.862, 11.688, 0.43], [8.216, 7.324, 6.69], [1.305, 10.504, 11.002], [5.136, 1.634, 3.879], [1.191, 10.474, 7.667], [6.141, 5.683, 6.549], [6.478, 7.791, 2.148], [3.751, 3.055, 1.131], [7.286, 6.958, 0.563], [9.999, 6.442, 5.271], [8.335, 9.709, 3.107], [8.468, 8.082, 12.278], [5.677, 12.695, 9.342], [9.938, 4.294, 7.002], [6.556, 11.281, 2.947], [7.265, 0.404, 11.39], [0.741, 6.707, 4.092], [11.316, 12.31, 7.839], [4.233, 5.34, 5.21], [4.487, 9.74, 4.491], [5.629, 7.136, 4.258], [4.124, 11.163, 11.153], [3.353, 4.326, 3.245], [10.409, 10.797, 4.58], [9.595, 2.063, 6.17], [8.307, 6.572, 3.596], [7.611, 2.539, 3.849], [8.705, 12.856, 5.18], [3.653, 9.227, 13.022], [6.737, 11.018, 5.751]], "Si": [[0.631, 11.809, 11.181], [6.577, 2.411, 6.528], [4.971, 8.789, 12.488], [11.357, 9.141, 7.095], [1.847, 4.462, 11.497], [10.278, 1.653, 12.783], [5.1, 9.079, 10.183], [9.737, 5.021, 0.587], [6.674, 12.671, 12.54], [12.782, 2.116, 10.052], [3.091, 9.361, 9.024], [0.082, 10.672, 6.699], [1.497, 7.88, 9.943], [12.477, 7.073, 6.81], [7.783, 6.045, 10.391], [9.392, 9.167, 12.694], [12.362, 2.941, 5.473], [4.327, 4.419, 8.815], [9.691, 6.735, 9.282], [9.599, 5.92, 3.95], [9.064, 12.84, 3.726], [11.004, 8.515, 1.317], [0.958, 4.02, 9.419], [11.79, 2.438, 3.187], [11.317, 11.794, 10.915], [9.657, 2.934, 10.922], [4.389, 12.219, 12.168], [7.463, 3.695, 10.424], [10.21, 12.406, 12.886], [1.504, 3.898, 5.9], [10.791, 9.571, 10.886], [3.465, 4.166, 4.722], [6.4, 1.085, 1.377], [1.233, 1.666, 5.15], [1.043, 1.981, 2.867], [12.589, 1.833, 12.425], [0.099, 4.012, 12.939], [1.421, 0.494, 9.812], [0.161, 5.503, 1.741], [6.01, 4.21, 12.239], [6.147, 4.612, 2.627], [5.158, 6.169, 7.558], [9.934, 2.911, 1.683], [3.074, 0.517, 5.936], [7.992, 11.075, 2.638], [8.626, 11.245, 8.578], [0.661, 12.924, 0.185], [5.515, 6.858, 2.79], [11.121, 4.609, 11.78], [3.86, 1.392, 11.574], [9.817, 9.725, 5.421], [1.923, 10.932, 2.957], [7.76, 8.384, 7.638], [5.237, 3.09, 1.087], [1.05, 7.638, 5.203], [10.677, 1.948, 9.074], [4.917, 0.948, 9.494], [4.638, 2.146, 5.191], [6.067, 2.831, 8.765], [6.306, 7.392, 9.154], [12.631, 8.236, 11.296], [3.01, 0.951, 8.181], [7.861, 10.436, 6.537], [0.108, 8.93, 0.387], [1.645, 7.184, 0.849], [7.662, 5.812, 12.738], [10.416, 12.684, 8.957], [9.811, 9.148, 8.831], [8.307, 11.164, 0.318], [4.08, 5.021, 11.125], [11.334, 0.16, 3.436], [10.53, 2.93, 6.949], [11.882, 12.142, 1.431], [2.488, 6.694, 11.69], [10.964, 6.322, 2.081], [0.307, 6.186, 8.799], [2.502, 3.245, 7.931], [3.33, 7.579, 2.479], [8.193, 1.744, 2.732], [11.637, 6.341, 10.385], [3.895, 9.766, 3.119], [2.027, 0.069, 2.024], [0.602, 9.866, 4.583]]}}, "run_times": ["melt and quenches on learned NEPs in LAMMPS, and an anneal on PET-MAD-S 1.6, 6 runs (142 to 143 atoms): 4,147 to 7,491 s each on 4 vCPUs (AMD EPYC, Intel Xeon).", "r²SCAN+rVV10 relaxation in VASP, 5 runs (142 to 143 atoms): 282 to 576 s each on 16 vCPUs (AMD EPYC, Intel Xeon).", "r²SCAN response to a field in VASP, 3 runs (143 atoms): 646 to 776 s each on 16 vCPUs (Intel Xeon).", "r²SCAN+rVV10 force constants in VASP, 3 runs (143 atoms): 450 to 574 s each on 16 vCPUs (AMD EPYC, Intel Xeon).", "r²SCAN+rVV10 elastic constants in VASP, 5 runs (142 to 143 atoms): 632 to 1,344 s each on 16 vCPUs (AMD EPYC, Intel Xeon).", "HSE06 levels in VASP, 3 runs (143 atoms): 69 to 83 s each on 16 vCPUs (AMD EPYC, Intel Xeon).", "r²SCAN optical spectrum in VASP, 3 runs (143 atoms): 225 to 308 s each on 16 vCPUs (AMD EPYC, Intel Xeon)."]}